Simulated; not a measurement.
{"material": "Cu(111) on Co-ended CoSi(111) (FeSi structure)", "family": "metal films on silicides and a germanide", "design": {"metal": "Cu(111)", "substrate": "CoSi(111):Co"}, "interface": "Cu(111) on Co-ended CoSi(111) (FeSi structure)", "metal_structure": "fcc", "model": "A clean film on a clean face, at 0 K. It is strained to a common cell with at least six of its atoms to a layer, and never to a smaller one or a multiple of that, even where the two lattices match, so it usually meets the face at many different sites. The work of adhesion is the work to part them, or twice the metal's surface energy if that is less. The contact angle follows from it by the Young–Dupré equation.", "method": "r²SCAN+rVV10 with PAW at 450 eV, in the DFT code. The learned potential PET-MAD searched for the face's reconstruction and the film's placing, and DFT relaxed the lowest that it found, with the ceramic's lower half held and the film's outer layers rigid. There is no dipole correction. Each material's crystal and surface energy, and an insulator's band edges, were calculated once beforehand, and aren't among this design's timed runs.", "check_against_measurements": {"summary": "No measurement of wetting was found for these crystals, so the values are unchecked. On insulating oxides and halides, the same method's changes were 0.73 J/m² off, against 0.84 for predicting none.", "properties": {}}, "warnings": ["This face's ending names its highest atoms, or an ionic crystal's highest cation, which needn't make up its whole outer plane."], "caution": "Some of these results are doubtful; see the notes after them.", "work_of_adhesion_J_per_m2": 3.01, "work_to_part_J_per_m2": 3.01, "work_to_part_before_sides_relax_J_per_m2": 3.47, "work_to_part_by_PET_MAD_J_per_m2": 2.47, "given_back_as_sides_relax_J_per_m2": {"film": 0.42, "ceramic": 0.04}, "contact_angle_degrees": 52, "metal_surface_energy_J_per_m2": 1.85, "ceramic_surface_energy_mean_of_both_faces_J_per_m2": 2.83, "first_layer_above_highest_ceramic_atom_angstrom": 1.61, "first_layer_to_nearest_ceramic_atom": {"Cu–Co": {"least_angstrom": 2.26, "mean_angstrom": 2.65, "film_atoms": 19, "film_atoms_near_the_least": 7, "near_means_within_angstrom": 0.35}, "Cu–Si": {"least_angstrom": 2.31, "mean_angstrom": 2.48, "film_atoms": 19, "film_atoms_near_the_least": 15, "near_means_within_angstrom": 0.35}}, "in_the_top_angstrom_of_a_cell_of_the_bare_face": "1 Co and 3 Si", "area_angstrom2": 99.5, "film_principal_strains": [-0.0234, -0.0234], "angle_as_laid_between_film_shortest_in_plane_bond_and_face_shortest_repeat_degrees": 6.6, "k_mesh": [3, 3, 1], "crystals": ["CoSi is indexed in P213, with a = 4.376 Å, as DFT relaxed it. It started from the Crystallography Open Database's entry 1010036, which PET-MAD relaxed first."], "structure_relaxed_by_PET_MAD": {"cell_angstrom": [[-9.282, -5.359, 0.0], [0.0, -10.718, 0.0], [0.0, 0.0, 28.604]], "elements": ["Co", "Co", "Co", "Si", "Si", "Si", "Si", "Si", "Si", "Si", "Si", "Si", "Co", "Co", "Co", "Co", "Co", "Co", "Co", "Co", "Co", "Si", "Si", "Si", "Co", "Co", "Co", "Si", "Si", "Si", "Si", "Si", "Si", "Si", "Si", "Si", "Co", "Co", "Co", "Co", "Co", "Co", "Co", "Co", "Co", "Si", "Si", "Si", "Co", "Co", "Co", "Si", "Si", "Si", "Si", "Si", "Si", "Si", "Si", "Si", "Co", "Co", "Co", "Co", "Co", "Co", "Co", "Co", "Co", "Si", "Si", "Si", "Co", "Co", "Co", "Si", "Si", "Si", "Si", "Si", "Si", "Si", "Si", "Si", "Co", "Co", "Co", "Co", "Co", "Co", "Co", "Co", "Co", "Si", "Si", "Si", "Cu", "Cu", "Cu", "Cu", "Cu", "Cu", "Cu", "Cu", "Cu", "Cu", "Cu", "Cu", "Cu", "Cu", "Cu", "Cu", "Cu", "Cu", "Cu", "Cu", "Cu", "Cu", "Cu", "Cu", "Cu", "Cu", "Cu", "Cu", "Cu", "Cu", "Cu", "Cu", "Cu", "Cu", "Cu", "Cu", "Cu", "Cu", "Cu", "Cu", "Cu", "Cu", "Cu", "Cu", "Cu", "Cu", "Cu", "Cu", "Cu", "Cu", "Cu", "Cu", "Cu", "Cu", "Cu", "Cu", "Cu", "Cu", "Cu", "Cu", "Cu", "Cu", "Cu", "Cu", "Cu", "Cu", "Cu", "Cu", "Cu", "Cu", "Cu", "Cu", "Cu", "Cu", "Cu", "Cu"], "positions_angstrom": [[-0.088, -3.571, 15.125], [-6.137, -14.372, 15.126], [-3.043, -8.854, 15.125], [-2.473, -10.96, 14.664], [-8.705, -11.016, 14.701], [-5.551, -5.706, 14.617], [-2.16, -3.057, 14.614], [-8.247, -13.814, 14.667], [-5.184, -8.385, 14.702], [-4.663, -12.753, 14.703], [-1.558, -7.321, 14.618], [-7.831, -7.384, 14.671], [-0.691, -1.384, 13.832], [-6.861, -12.113, 13.934], [-3.756, -6.744, 13.804], [-7.056, -9.436, 13.934], [-3.958, -4.09, 13.8], [-0.846, -9.427, 13.834], [-1.559, -5.247, 13.806], [-7.732, -5.271, 13.833], [-4.64, -10.607, 13.936], [-0.007, -3.57, 12.978], [-6.183, -14.298, 12.978], [-3.086, -8.924, 12.978], [-3.108, -12.491, 12.8], [0.023, -7.14, 12.801], [-6.19, -7.168, 12.8], [-2.51, -3.897, 12.073], [-8.687, -14.628, 12.103], [-5.607, -9.285, 12.153], [-5.234, -11.936, 12.153], [-2.116, -6.593, 12.074], [-8.32, -6.598, 12.104], [-1.55, -10.931, 12.104], [-7.717, -10.935, 12.153], [-4.649, -5.588, 12.074], [-0.644, -4.989, 11.299], [-6.841, -4.998, 11.3], [-3.755, -10.345, 11.323], [-0.905, -2.293, 11.3], [-7.079, -13.009, 11.321], [-3.996, -7.664, 11.298], [-7.725, -8.801, 11.322], [-4.637, -3.424, 11.298], [-1.53, -8.788, 11.301], [-3.099, -1.776, 10.488], [0.012, -7.143, 10.489], [-6.19, -7.154, 10.489], [-6.188, -10.718, 10.261], [-3.094, -5.359, 10.261], [0.0, 0.0, 10.261], [-8.698, -7.464, 9.543], [-5.604, -12.823, 9.543], [-2.51, -7.464, 9.543], [-8.303, -10.171, 9.544], [-5.209, -4.812, 9.544], [-2.115, -10.171, 9.544], [-1.563, -3.802, 9.543], [-7.751, -14.52, 9.543], [-4.657, -9.161, 9.543], [-3.764, -3.172, 8.772], [-0.67, -8.531, 8.772], [-6.858, -8.531, 8.772], [-3.959, -11.231, 8.772], [-0.865, -5.872, 8.772], [-7.053, -5.872, 8.772], [-1.558, -1.675, 8.772], [-7.746, -12.393, 8.772], [-4.652, -7.034, 8.772], [-6.188, -10.718, 8.02], [-3.094, -5.359, 8.02], [-9.282, -5.359, 8.02], [-9.282, -8.932, 7.8], [-6.188, -3.573, 7.8], [-3.094, -8.932, 7.8], [-2.543, -11.051, 6.868], [-8.731, -11.051, 6.868], [-5.637, -5.692, 6.868], [-2.11, -2.99, 6.869], [-8.298, -13.708, 6.869], [-5.204, -8.349, 6.869], [-4.628, -12.755, 6.868], [-1.534, -7.396, 6.868], [-7.722, -7.396, 6.868], [-0.607, -1.396, 6.369], [-6.795, -12.114, 6.369], [-3.701, -6.755, 6.369], [-7.093, -9.494, 6.369], [-3.999, -4.135, 6.369], [-0.905, -9.494, 6.369], [-1.581, -5.187, 6.368], [-7.769, -5.187, 6.368], [-4.675, -10.546, 6.368], [-9.282, -8.932, 5.5], [-6.188, -3.573, 5.5], [-3.093, -8.932, 5.5], [-12.82, -17.238, 16.732], [-7.204, -14.334, 17.138], [-13.725, -19.458, 16.852], [-10.335, -17.041, 16.4], [-7.9, -16.494, 16.394], [-14.809, -21.58, 16.946], [-11.283, -19.237, 16.944], [-8.811, -18.726, 17.135], [-6.489, -18.551, 16.737], [-13.397, -23.58, 16.838], [-12.381, -21.421, 15.847], [-9.998, -21.244, 16.844], [-7.508, -20.828, 16.616], [-14.287, -25.941, 16.62], [-11.02, -23.466, 16.944], [-8.519, -12.415, 16.732], [-15.323, -17.511, 16.612], [-11.815, -15.14, 17.14], [-9.594, -14.662, 16.401], [-14.159, -16.619, 18.818], [-8.36, -13.792, 19.054], [-15.121, -18.867, 18.952], [-11.702, -16.409, 19.056], [-9.275, -16.067, 18.559], [-6.854, -15.782, 19.013], [-12.682, -18.609, 18.94], [-10.239, -18.306, 19.012], [-7.764, -17.998, 19.055], [-14.651, -23.104, 18.938], [-13.649, -20.85, 18.955], [-11.231, -20.603, 18.955], [-8.778, -20.323, 18.948], [-6.356, -20.021, 18.817], [-12.228, -22.822, 18.953], [-9.776, -22.562, 18.938], [-7.312, -11.562, 18.82], [-13.211, -25.086, 18.951], [-10.733, -14.111, 19.012], [-6.18, -10.702, 21.048], [-9.6, -13.24, 21.048], [-7.158, -12.958, 21.048], [-13.02, -15.779, 21.048], [-10.577, -15.497, 21.048], [-8.135, -15.215, 21.048], [-13.997, -18.035, 21.048], [-11.554, -17.753, 21.048], [-9.112, -17.471, 21.048], [-6.669, -17.189, 21.048], [-14.974, -20.292, 21.048], [-12.532, -20.01, 21.048], [-10.089, -19.728, 21.048], [-7.646, -19.446, 21.048], [-13.509, -22.266, 21.048], [-11.066, -21.984, 21.048], [-8.623, -21.702, 21.048], [-14.486, -24.523, 21.048], [-12.043, -24.241, 21.048], [-12.857, -17.189, 23.104], [-6.995, -14.369, 23.104], [-13.834, -19.446, 23.104], [-10.414, -16.907, 23.104], [-7.972, -16.625, 23.104], [-14.811, -21.702, 23.104], [-11.392, -19.164, 23.104], [-8.949, -18.882, 23.104], [-6.506, -18.6, 23.104], [-13.346, -23.677, 23.104], [-12.369, -21.42, 23.104], [-9.926, -21.138, 23.104], [-7.483, -20.856, 23.104], [-14.323, -25.933, 23.104], [-10.903, -23.394, 23.104], [-8.46, -12.394, 23.104], [-15.3, -17.471, 23.104], [-11.88, -14.933, 23.104], [-9.437, -14.651, 23.104]]}, "structure_relaxed_by_DFT": {"cell_angstrom": [[-9.282, -5.359, 0.0], [0.0, -10.718, 0.0], [0.0, 0.0, 28.604]], "elements": ["Co", "Co", "Co", "Si", "Si", "Si", "Si", "Si", "Si", "Si", "Si", "Si", "Co", "Co", "Co", "Co", "Co", "Co", "Co", "Co", "Co", "Si", "Si", "Si", "Co", "Co", "Co", "Si", "Si", "Si", "Si", "Si", "Si", "Si", "Si", "Si", "Co", "Co", "Co", "Co", "Co", "Co", "Co", "Co", "Co", "Si", "Si", "Si", "Co", "Co", "Co", "Si", "Si", "Si", "Si", "Si", "Si", "Si", "Si", "Si", "Co", "Co", "Co", "Co", "Co", "Co", "Co", "Co", "Co", "Si", "Si", "Si", "Co", "Co", "Co", "Si", "Si", "Si", "Si", "Si", "Si", "Si", "Si", "Si", "Co", "Co", "Co", "Co", "Co", "Co", "Co", "Co", "Co", "Si", "Si", "Si", "Cu", "Cu", "Cu", "Cu", "Cu", "Cu", "Cu", "Cu", "Cu", "Cu", "Cu", "Cu", "Cu", "Cu", "Cu", "Cu", "Cu", "Cu", "Cu", "Cu", "Cu", "Cu", "Cu", "Cu", "Cu", "Cu", "Cu", "Cu", "Cu", "Cu", "Cu", "Cu", "Cu", "Cu", "Cu", "Cu", "Cu", "Cu", "Cu", "Cu", "Cu", "Cu", "Cu", "Cu", "Cu", "Cu", "Cu", "Cu", "Cu", "Cu", "Cu", "Cu", "Cu", "Cu", "Cu", "Cu", "Cu", "Cu", "Cu", "Cu", "Cu", "Cu", "Cu", "Cu", "Cu", "Cu", "Cu", "Cu", "Cu", "Cu", "Cu", "Cu", "Cu", "Cu", "Cu", "Cu"], "positions_angstrom": [[-0.086, -3.577, 15.092], [-6.14, -14.362, 15.092], [-3.056, -8.852, 15.091], [-2.489, -10.959, 14.669], [-8.714, -11.023, 14.685], [-5.58, -5.702, 14.587], [-2.148, -3.036, 14.586], [-8.246, -13.797, 14.67], [-5.19, -8.374, 14.685], [-4.658, -12.752, 14.685], [-1.553, -7.339, 14.585], [-7.827, -7.392, 14.671], [-0.683, -1.369, 13.84], [-6.847, -12.106, 13.932], [-3.748, -6.732, 13.813], [-7.061, -9.45, 13.931], [-3.957, -4.103, 13.811], [-0.844, -9.44, 13.84], [-1.574, -5.238, 13.81], [-7.753, -5.264, 13.838], [-4.654, -10.594, 13.933], [-0.006, -3.573, 12.954], [-6.183, -14.296, 12.954], [-3.091, -8.924, 12.954], [-3.104, -12.488, 12.81], [0.02, -7.143, 12.81], [-6.196, -7.161, 12.81], [-2.517, -3.901, 12.064], [-8.692, -14.631, 12.093], [-5.615, -9.284, 12.136], [-5.233, -11.929, 12.137], [-2.12, -6.586, 12.064], [-8.325, -6.591, 12.093], [-1.546, -10.93, 12.093], [-7.715, -10.938, 12.136], [-4.644, -5.588, 12.064], [-0.642, -4.996, 11.292], [-6.838, -5.005, 11.294], [-3.749, -10.348, 11.313], [-0.915, -2.293, 11.294], [-7.087, -13.014, 11.312], [-4.005, -7.663, 11.292], [-7.726, -8.79, 11.312], [-4.634, -3.416, 11.292], [-1.528, -8.778, 11.294], [-3.101, -1.778, 10.498], [0.011, -7.143, 10.498], [-6.192, -7.156, 10.498], [-6.188, -10.718, 10.261], [-3.094, -5.359, 10.261], [0.0, 0.0, 10.261], [-8.698, -7.464, 9.543], [-5.604, -12.823, 9.543], [-2.51, -7.464, 9.543], [-8.303, -10.171, 9.544], [-5.209, -4.812, 9.544], [-2.115, -10.171, 9.544], [-1.563, -3.802, 9.543], [-7.751, -14.52, 9.543], [-4.657, -9.161, 9.543], [-3.764, -3.172, 8.772], [-0.67, -8.531, 8.772], [-6.858, -8.531, 8.772], [-3.959, -11.231, 8.772], [-0.865, -5.872, 8.772], [-7.053, -5.872, 8.772], [-1.558, -1.675, 8.772], [-7.746, -12.393, 8.772], [-4.652, -7.034, 8.772], [-6.188, -10.718, 8.02], [-3.094, -5.359, 8.02], [-9.282, -5.359, 8.02], [-9.282, -8.932, 7.8], [-6.188, -3.573, 7.8], [-3.094, -8.932, 7.8], [-2.543, -11.051, 6.868], [-8.731, -11.051, 6.868], [-5.637, -5.692, 6.868], [-2.11, -2.99, 6.869], [-8.298, -13.708, 6.869], [-5.204, -8.349, 6.869], [-4.628, -12.755, 6.868], [-1.534, -7.396, 6.868], [-7.722, -7.396, 6.868], [-0.607, -1.396, 6.369], [-6.795, -12.114, 6.369], [-3.701, -6.755, 6.369], [-7.093, -9.494, 6.369], [-3.999, -4.135, 6.369], [-0.905, -9.494, 6.369], [-1.581, -5.187, 6.368], [-7.769, -5.187, 6.368], [-4.675, -10.546, 6.368], [-9.282, -8.932, 5.5], [-6.188, -3.573, 5.5], [-3.093, -8.932, 5.5], [-12.831, -17.24, 16.724], [-7.197, -14.332, 17.085], [-13.722, -19.459, 16.808], [-10.343, -17.033, 16.408], [-7.909, -16.505, 16.403], [-14.808, -21.584, 16.891], [-11.29, -19.238, 16.889], [-8.816, -18.739, 17.081], [-6.487, -18.556, 16.726], [-13.403, -23.582, 16.81], [-12.37, -21.43, 15.856], [-9.992, -21.242, 16.816], [-7.499, -20.824, 16.588], [-14.288, -25.95, 16.592], [-11.02, -23.457, 16.888], [-8.52, -12.407, 16.725], [-15.333, -17.509, 16.587], [-11.825, -15.132, 17.086], [-9.586, -14.662, 16.41], [-14.165, -16.622, 18.796], [-8.365, -13.791, 18.989], [-15.124, -18.87, 18.892], [-11.702, -16.414, 18.989], [-9.276, -16.065, 18.558], [-6.85, -15.778, 18.95], [-12.685, -18.609, 18.898], [-10.241, -18.31, 18.948], [-7.763, -17.991, 18.986], [-14.652, -23.104, 18.901], [-13.65, -20.855, 18.893], [-11.239, -20.6, 18.895], [-8.783, -20.316, 18.893], [-6.351, -20.021, 18.797], [-12.224, -22.816, 18.892], [-9.776, -22.561, 18.901], [-7.315, -11.554, 18.794], [-13.205, -25.085, 18.894], [-10.738, -14.108, 18.948], [-6.181, -10.705, 20.982], [-9.601, -13.244, 20.982], [-7.158, -12.962, 20.982], [-13.021, -15.782, 20.982], [-10.578, -15.5, 20.982], [-8.136, -15.218, 20.982], [-13.998, -18.039, 20.982], [-11.555, -17.757, 20.982], [-9.113, -17.475, 20.982], [-6.67, -17.193, 20.982], [-14.975, -20.295, 20.982], [-12.532, -20.013, 20.982], [-10.09, -19.731, 20.982], [-7.647, -19.449, 20.982], [-13.51, -22.27, 20.982], [-11.067, -21.988, 20.982], [-8.624, -21.706, 20.982], [-14.486, -24.526, 20.982], [-12.044, -24.244, 20.982], [-12.858, -17.193, 23.038], [-6.996, -14.372, 23.038], [-13.835, -19.449, 23.038], [-10.415, -16.911, 23.038], [-7.973, -16.629, 23.038], [-14.812, -21.706, 23.038], [-11.392, -19.167, 23.038], [-8.95, -18.885, 23.038], [-6.507, -18.603, 23.038], [-13.347, -23.68, 23.038], [-12.37, -21.424, 23.038], [-9.927, -21.142, 23.038], [-7.484, -20.859, 23.038], [-14.324, -25.936, 23.038], [-10.904, -23.398, 23.038], [-8.461, -12.398, 23.038], [-15.301, -17.475, 23.038], [-11.881, -14.936, 23.038], [-9.438, -14.654, 23.038]]}, "notes_on_the_results": {"warnings": ["The first layer has been pulled out of shape. For 1 of its 19 Cu, the nearest atom of the film's other layers is 3.34 Å away, against 2.50 Å as it was laid. Parting the film just behind that layer wasn't calculated."]}, "run_times": ["search of a film's placings with PET-MAD (172 atoms): 130 s on 16 vCPUs (AMD EPYC).", "r²SCAN+rVV10 relaxation of a slab, 5 runs (76 to 172 atoms): 54 to 1,027 s each on 16 vCPUs (AMD EPYC, Intel Xeon)."]}